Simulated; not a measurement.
{"formula": "SbAsTeSe2", "space_group": "R3m", "property": "self-trapping of a carrier as a small polaron", "of": {"carrier": "electron"}, "method": {"name": "r²SCAN+rVV10 supercell at one k-point, searched from several distortions in PBEsol, with the carrier's self-interaction avoided by taking its energy from an orbital of the distorted, neutral cell and its forces from a run with a twentieth of it", "program": "VASP 6.6.1, with our DFT code for the permittivities", "known_error": "In 34 cases in oxides and halides, of which only three were free holes, it agreed with measurement on whether a carrier traps itself."}, "notes": ["A starting distortion around a single atom was calculated for As and Sb, and for no other element.", "Only a few of the crystal's bonds and sites were distorted, so a trap elsewhere isn't ruled out.", "The values leave out spin–orbit coupling.", "The remaining notes are on the crystal's structure and ground state.", "The ground state's two gaps alone don't show whether spin–orbit coupling has inverted the bands.", "Without spin–orbit coupling, a narrow gap in r²SCAN+rVV10 of a compound of Sb, Te, Hg or Tl can be too wide as well as too narrow.", "With spin–orbit coupling a gap in r²SCAN+rVV10 is usually too narrow, unless the bands are inverted, so it needn't be nearer the real one than the gap without."], "values": {"trapping_energy_eV": 0.0}, "structure": {"cell": {"a": 3.994, "c": 29.117}, "sites": [["Sb", "3a", 0, 0, 0], ["As", "3a", 0, 0, 0.2115], ["Te", "3a", 0, 0, 0.8235], ["Se", "3a", 0, 0, 0.3875], ["Se", "3a", 0, 0, 0.6035]], "relaxed_in": "r²SCAN+rVV10", "starting_structure": "a calculated one, made by putting other elements into a structure from the Materials Project or the Crystallography Open Database and relaxing it with the learned potential PET-OMat"}, "ground_state": {"method": "r²SCAN+rVV10", "program": "our DFT code", "energy_above_hull_meV_per_atom": 6, "magnetic_order": "none"}, "notes_on_the_results": {"notes": ["The supercell has 50 atoms, and its images lie 10.6 Å apart. In that cell, at one mean-value k-point, away from Γ, VASP relaxed four starting distortions with PBEsol, in which none bound the electron, and then the likeliest of them with r²SCAN+rVV10. In r²SCAN+rVV10, at that k-point, the undistorted cell's lowest empty orbital is 35% on As, 27% on Sb, 20% on Se and 19% on Te, counting only what lies within spheres about the atoms, which would miss much of it if it is s-like.", "No self-trapped electron was found. From the likeliest starting structure it spread too far to count as localised in both functionals, even when the forces that it exerts on the atoms were artificially increased. So the trapping energy is given as 0. A large polaron, wider than the cell, isn't ruled out."]}, "run_times": {"this_property": ["Our DFT code, r²SCAN single point, 2 runs (5 atoms): 6 s (100 k-points) and 8 s (392 k-points) on 4 vCPUs (AMD EPYC).", "Our DFT code, r²SCAN single point with band energies, 3 runs (5 atoms, 200 k-points): from 6 s (bands at 3 k-points) to 18 s (bands at 104 k-points) on 4 vCPUs (AMD EPYC), summing to 32 s.", "Our DFT code, r²SCAN DFPT permittivity and Born charges with their ground state (5 atoms, 100 k-points): 3.9 min on 4 vCPUs (AMD EPYC 9R45).", "Our DFT code, r²SCAN DFPT Γ-point phonons with their ground state (5 atoms, 100 k-points): 17 min on 4 vCPUs (Intel Xeon Platinum 8375C)."]}}